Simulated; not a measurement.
{"formula": "C36H16F10O2", "space_group": "P-1", "property": "spin–orbit splittings at the band edges", "method": {"name": "r²SCAN with spin–orbit coupling", "program": "dft", "known_error": "In our tests on 11 semiconductors with no atom heavier than tellurium, r²SCAN's split-off energies were typically 5% under the measured ones (in Carrier and Wei, arXiv:cond-mat/0403409), while its gaps are usually too narrow, and its spin splittings have had only one test against measurement (Sakano et al., arXiv:1205.3005)."}, "notes": ["The bands, and so the gap, were made self-consistent with spin–orbit coupling, with no atom moved.", "The crystal has an inversion, which with time reversal keeps every level twofold, so no band's spins are split.", "Coordinates of k are in the reciprocal axes of the conventional cell."], "caution": "The crystal's structure or ground state is in some doubt; see the notes after the results.", "values": {"r²SCAN_gap_without_the_coupling_eV": 1.88, "r²SCAN_gap_with_the_coupling_eV": 1.88, "valence_top_at": "near k = (0.42, 0.33, −0.42)", "conduction_bottom_at": "near k = (0.5, −0.08, 0.08)", "valence_spin_splitting_meV": 0, "valence_spin_splitting_coefficient_α_eV_Å": 0, "conduction_spin_splitting_meV": 0, "conduction_spin_splitting_coefficient_α_eV_Å": 0}, "structure": {"cell": {"a": 4.834, "b": 9.388, "c": 14.427, "alpha": 99.19, "beta": 98.59, "gamma": 97.25}, "sites": [["C", "2i", 0.0236, 0.3549, 0.3646], ["C", "2i", 0.0265, 0.1791, 0.786], ["C", "2i", 0.0591, 0.7704, 0.5989], ["C", "2i", 0.1288, 0.6231, 0.7199], ["C", "2i", 0.132, 0.0186, 0.8966], ["C", "2i", 0.1101, 0.0769, 0.1465], ["C", "2i", 0.1428, 0.2296, 0.4915], ["C", "2i", 0.2152, 0.9174, 0.257], ["C", "2i", 0.2057, 0.1485, 0.8637], ["C", "2i", 0.2722, 0.4417, 0.4281], ["C", "2i", 0.2909, 0.0482, 0.2249], ["C", "2i", 0.2907, 0.8716, 0.6429], ["C", "2i", 0.3473, 0.3695, 0.5039], ["C", "2i", 0.3642, 0.7244, 0.7646], ["C", "2i", 0.4269, 0.5752, 0.4233], ["C", "2i", 0.4686, 0.2431, 0.9123], ["C", "2i", 0.4532, 0.8486, 0.7274], ["C", "2i", 0.4509, 0.6099, 0.1212], ["H", "2i", 0.0659, 0.5297, 0.7517], ["H", "2i", 0.0748, 0.2776, 0.7579], ["H", "2i", 0.1538, 0.1766, 0.119], ["H", "2i", 0.2691, 0.9919, 0.9557], ["H", "2i", 0.3458, 0.8899, 0.3173], ["H", "2i", 0.346, 0.9656, 0.6111], ["H", "2i", 0.3714, 0.6334, 0.3661], ["H", "2i", 0.4769, 0.7071, 0.8315], ["O", "2i", 0.3737, 0.782, 0.0205], ["F", "2i", -0.0097, 0.7751, 0.4308], ["F", "2i", 0.1937, 0.5444, 0.0793], ["F", "2i", 0.2774, 0.1086, 0.486], ["F", "2i", 0.3643, 0.4812, 0.9001], ["F", "2i", 0.4571, 0.626, 0.2165]], "relaxed_in": "r²SCAN+rVV10", "starting_structure": "a measured one from the Crystallography Open Database"}, "ground_state": {"method": "r²SCAN+rVV10", "program": "dft", "energy_above_hull_meV_per_atom": 266, "magnetic_order": "none"}, "notes_on_the_results": {"notes": ["Without the coupling, neither edge is a threefold level that lies clear of the other bands, so no split-off energy is given.", "The remaining notes are on the crystal's structure and ground state.", "Its volume ends 7% smaller than in the measured structure from which it began. The calculation leaves out thermal and zero-point expansion.", "In our tests on crystals of molecules, so narrow a gap in r²SCAN+rVV10 was typically 25 to 40% narrower than HSE06's, which may itself be too narrow."]}, "run_times": {"this_property": ["r²SCAN single point, 2 runs (64 atoms): 14 s (20 k-points) and 25 s (72 k-points) on 16 vCPUs.", "r²SCAN single point with band energies, 2 runs (64 atoms, 20 k-points): 15 s (bands at 22 k-points) and 34 s (bands at 53 k-points) on 16 vCPUs (Intel Xeon).", "r²SCAN+SOC single point with band energies (64 atoms, 20 k-points, with a search for the band edges over many further k-points): 40 s on 16 vCPUs (Intel Xeon).", "Together these used 34 vCPU-minutes."]}}